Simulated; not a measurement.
{"formula": "ScPdP", "space_group": "Pnma", "property": "orbital make-up of the electronic states", "method": {"name": "r²SCAN, with Löwdin's projections of the states", "program": "our DFT code", "known_error": "In our tests on 61 crystals, our DFT code and VASP agreed within 0.05 eV on a centre and 1 point on a share nine times in ten, but another choice of orbitals often changes a share by 10 to 60% of itself, and typically moves a centre by 0.1 eV, or by 0.3 for an early metal's d and 0.7 for a metal's p."}, "notes": ["Our DFT code projects the states on free atoms' orbitals, made orthogonal by Löwdin's method, and our own script averages over energy, so counts and shares are approximate.", "A shell's centre is the mean energy of the middle 80% of its filled states, over all its element's atoms, and its marks are the means around their 10% and 90% points. Its count includes its share of the bonds, so a formally empty shell has one too.", "Energies are from the Fermi level, and states are counted down to −12 eV, or −17 for Sc 3d and P 3p. A shell may have gaps between its marks, so its centre is a mean and needn't be a level. Weight in a distant band can pull a mark far out, and the centre too.", "Densities of states are of both spins, and are converged to about 5%, except beside narrow peaks and in dips. Those at the Fermi level are averaged over about 0.1 eV, so beside a steep edge they take in its tail.", "The rest of the states lies in shells that aren't named, such as most elements' outer s, or in no orbital, as between the atoms. Most metals' empty p shells aren't projected on, so their neighbours' counts and shares take in part of that weight.", "The d shell of Sc is wide enough to take in part of the neighbours' states, so its weight in the filled states and at the Fermi level can be too high."], "caution": "The crystal's structure or ground state is in some doubt; see the notes after the results.", "values": {"filled_shells": {"Sc 3d": {"electrons_per_atom": 1.9, "centre_eV": -2.96, "lower_mark_eV": -7.7, "upper_mark_eV": -0.9}, "Pd 4d": {"electrons_per_atom": 9.3, "centre_eV": -4.02, "lower_mark_eV": -6.0, "upper_mark_eV": -1.9}, "P 3p": {"electrons_per_atom": 4.0, "centre_eV": -4.34, "lower_mark_eV": -6.5, "upper_mark_eV": -1.3}}, "states_at_the_fermi_level_per_eV_per_atom": 0.034, "mean_states_per_eV_per_atom_in_ranges_from_the_fermi_level": {"−1.5 to 0 eV": 0.39, "−0.3 to 0 eV": 0.033, "0 to 0.3 eV": 0.07, "0 to 1.5 eV": 0.51}, "shares_at_the_fermi_level_percent": {"Sc 3d": 71, "Pd 4d": 11, "P 3p": 8, "the rest": 10}, "states_at_the_fermi_level_per_eV_per_atom_of_its_element": {"Sc 3d": 0.071, "Pd 4d": 0.011, "P 3p": 0.008}}, "structure": {"cell": {"a": 6.588, "b": 3.824, "c": 7.513}, "sites": [["Sc", "4c", 0.0347, 0.25, 0.1831], ["Pd", "4c", 0.1451, 0.25, 0.5613], ["P", "4c", 0.243, 0.25, 0.8743]], "relaxed_in": "r²SCAN", "starting_structure": "a calculated one, made by putting other elements into a structure from the Materials Project or the Crystallography Open Database and relaxing it with the learned potential PET-OMat"}, "ground_state": {"method": "r²SCAN", "program": "our DFT code", "energy_above_hull_meV_per_atom": 0, "magnetic_order": "none"}, "notes_on_the_results": {"notes": ["Within 1.5 eV of the Fermi level the density of states, per eV and atom and averaged over about 0.1 eV, is highest (0.93) at −1.20 eV. Within 1.5 eV of the Fermi level it is lowest (0.024) at −0.05 eV.", "The remaining notes are on the crystal's structure and ground state.", "The ground state's bands, in r²SCAN, touch or overlap only slightly, and that functional can close a real gap."]}, "run_times": {"this_property": ["Our DFT code, r²SCAN single point with density of states (12 atoms, 270 k-points, 1,530-point k-mesh for the density of states): 25 s on 16 vCPUs (AMD EPYC)."]}}